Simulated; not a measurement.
{"formula": "Ca3ZrSi2O9", "space_group": "P2_1/c", "property": "the electronic and static permittivities, Born charges and optical vibrations at Γ", "method": {"name": "the dielectric response, starting from the crystal as relaxed in HSE06", "program": "our DFT code", "run_in": "HSE06", "as_run": ["Our DFT code calculated the response to a field and the vibrations at Γ by perturbation theory in HSE06, for the relaxed crystal. The force constants come from a coarser k-mesh than usual, and are corrected by the change that r²SCAN shows between the two."], "by_quantity": ["birefringence: HSE06, of the electrons alone, at long wavelengths; in size", "refractive index: HSE06, of the electrons alone, at long wavelengths"], "in_general": "Perturbation theory gives the electronic permittivity and, except in most magnets, the Born charges. Where it can't take the ground state's functional, another stands in. Harmonic vibrations give the ions' part. Against measurements, r²SCAN's electronic permittivity was typically 5% off (HSE06's 2%), at worst 31% high or 66% low, and the top frequency 3%. Across 120 crystals, r²SCAN's static permittivity was typically 4% off below 20, and 21% above. Our DFT code gives the electrons' response and force constants. A repeat uses VASP. Our own scripts take slopes where runs give only forces or Berry phases, impose symmetry and sum rules, find the modes, and apply Gonze and Lee's formulas."}, "notes": ["Our DFT code calculated the response to a field and the vibrations at Γ by perturbation theory in HSE06, for the relaxed crystal. The force constants come from a coarser k-mesh than usual, and are corrected by the change that r²SCAN shows between the two."], "values": {"electronic_permittivity": 2.98, "static_permittivity": 11.5, "refractive_index": 1.725, "birefringence": 0.027, "lowest_optical_vibration_at_Γ_in_cm⁻¹": 84, "highest_vibration_at_Γ_without_the_longitudinal_shift_in_cm⁻¹": 1055, "highest_vibration_at_Γ_with_the_longitudinal_shift_in_cm⁻¹": 1099}, "structure": {"cell": {"a": 7.377, "b": 10.204, "c": 10.437, "beta": 91.17}, "sites": [["Ca", "4e", 0.1185, 0.1732, 0.0883], ["Ca", "4e", 0.3643, 0.0783, 0.3869], ["Ca", "4e", 0.3724, 0.696, 0.4012], ["Zr", "4e", 0.123, 0.5627, 0.1154], ["Si", "4e", 0.1674, 0.6241, 0.6827], ["Si", "4e", 0.4021, 0.1358, 0.8092], ["O", "4e", 0.0849, 0.0034, 0.2526], ["O", "4e", 0.094, 0.1102, 0.5102], ["O", "4e", 0.1077, 0.7354, 0.2422], ["O", "4e", 0.1413, 0.6199, 0.5306], ["O", "4e", 0.3055, 0.4985, 0.263], ["O", "4e", 0.341, 0.6073, 0.0165], ["O", "4e", 0.357, 0.2346, 0.2249], ["O", "4e", 0.3794, 0.1687, 0.9582], ["O", "4e", 0.3832, 0.606, 0.7257]], "relaxed_in": "HSE06", "starting_structure": "a measured one from the Crystallography Open Database"}, "notes_on_the_results": {"notes": ["Electronic permittivity ε∞, with the ions held: 2.93 along b, and from 2.98 to 3.02 in the plane of a and c, with a mean of 2.98. Well below the gap and above the vibrations, the mean gives a refractive index of 1.725, and the birefringence is 0.027.", "Born charges in e, as means over directions, with their range over an element's sites: Ca +2.35 to +2.47, Zr +4.74, Si +3.12 to +3.13, O −2.23 to −1.86.", "Static permittivity, with the ions free and the cell held: 11.7 along b, and from 10.2 to 12.8 in the plane of a and c, with a mean of 11.5. Of the 8.56 that the ions add to the mean, 0.99 comes from the vibration at 94 cm⁻¹ (kinetic energy 55% O and 31% Ca). The polar vibrations' mean frequency, weighted by what each adds and taken over inverse squares, is 172 cm⁻¹.", "Optical vibrations at Γ, without the longitudinal shift, run from 84 to 1055 cm⁻¹, and number 177. The lowest one's kinetic energy is 40% O, 36% Ca and 20% Zr, and the highest one's 58% O and 41% Si. With the field that a long polar wave brings, the highest frequency in any direction is 1099 cm⁻¹."]}, "run_times": {"this_calculation": ["Our DFT code, HSE06 DFPT Γ-point phonons with their ground state (60 atoms, 6 k-points): 28 min on 32 vCPUs (AMD EPYC).", "Our DFT code, r²SCAN DFPT Γ-point phonons with their ground state, 2 runs (60 atoms): 2.6 min (6 k-points) and 3.6 min (12 k-points) on 16 vCPUs.", "Our DFT code, HSE06 single point (60 atoms, 4 k-points): 43 s on 16 vCPUs (Intel Xeon).", "Our DFT code, HSE06 DFPT permittivity and Born charges with their ground state (60 atoms, 4 k-points): 11 min on 32 vCPUs (AMD EPYC).", "Together these used 22 vCPU-hours."]}}